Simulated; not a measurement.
{"formula": "Pb2VCl6", "space_group": "R-3", "property": "effective masses", "method": {"name": "r²SCAN+U+rVV10 without spin–orbit coupling or phonons, as the bare bands' conductivity masses, averaged over each edge's carriers at 300 K", "program": "The DFT code and BoltzTraP2 26.3.1"}, "notes": ["A carrier's mass is the harmonic mean over directions.", "The distance to the next band is the least at one k-point, among the states within 0.1 eV of the edge.", "Spin–orbit coupling on its heavy atoms can change the masses markedly.", "The moments are held in their order, which a real crystal may have lost at 300 K. Another order, even of nearly the same energy, can halve or double a heavy mass.", "Values are capped at 50 mₑ. A heavier mass is only rough, and the interpolation's noise can make it far too light.", "These masses can depend strongly on the U, and with the same U two codes differed by a quarter in one of our tests. Real carriers in such a crystal may hop as small polarons, which are left out.", "The remaining notes are on the crystal's structure and ground state.", "In our tests on five chlorides and bromides, the gap in r²SCAN with a U was up to 1.5 eV too narrow.", "With spin–orbit coupling a gap in r²SCAN+U+rVV10 is usually too narrow, so it needn't be nearer the real one than the gap without.", "r²SCAN+U+rVV10 can choose the wrong magnetic order, or give one to a crystal that really has none."], "caution": "Some of these results are doubtful; see the notes after them.", "values": {"electron_mass_mₑ": 0.56, "electron_masses_by_direction_mₑ": {"in the ab plane": 0.69, "along c": 0.41}, "electron_density_of_states_mass_mₑ": 0.56, "effective_density_of_conduction_states_at_300_K_per_cm3": 1.1e+19, "distance_to_the_next_conduction_band_of_its_spin_eV": 0.87, "hole_mass_mₑ": 10, "hole_masses_by_direction_mₑ": {"in the ab plane": 7.0, "along c": "over 50"}, "hole_density_of_states_mass_mₑ": 13, "effective_density_of_valence_states_at_300_K_per_cm3": 1.2e+21, "distance_to_the_next_valence_band_of_its_spin_eV": 0.0}, "structure": {"cell": {"a": 6.998, "c": 16.758}, "sites": [["Pb", "6c", 0, 0, 0.2142], ["V", "3a", 0, 0, 0], ["Cl", "18f", 0.068, 0.3122, 0.0871]], "relaxed_in": "r²SCAN+U+rVV10 (U = 1 eV on V)", "starting_structure": "a calculated one from the Alexandria database"}, "ground_state": {"method": "r²SCAN+U+rVV10", "program": "dft", "energy_above_hull_meV_per_atom": 57, "magnetic_order": "antiferromagnetic"}, "notes_on_the_results": {"notes": ["Holes: 7.00 mₑ in the ab plane and 740 along c, with a harmonic mean of 10.4. Their density-of-states mass, with all bands and valleys, is 13.3 mₑ. At the edge's own wavevector, the next band of its spin lies 0.11 eV lower. Among the states within 0.1 eV of the edge, that vertical distance falls to zero.", "The magnetic cell is twice as large as the crystal's primitive cell. That folds the bands, so the next band can be the same one, brought from another wavevector."], "on_the_method": {"known_error": "We have no test on magnets or on bands as narrow as its holes', whose masses depend strongly on the functional and the U, and whose real carriers often hop as small polarons."}}, "run_times": {"this_property": ["r²SCAN+U+rVV10 single point with band energies, 6 runs (18 atoms, 81 k-points, spin-polarised): from 20 s (bands at 38 k-points) to 2.4 min (bands at 320 k-points) on 16 vCPUs (Intel Xeon), summing to 6.5 min.", "BoltzTraP2, band interpolation and Boltzmann transport (18 atoms, 8 bands, 321 irreducible k-points): 8 s on 4 vCPUs (Intel Xeon).", "Together these used 1.8 vCPU-hours."]}}